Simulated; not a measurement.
{"formula": "KAmBr3", "space_group": "Cmcm", "property": "band gap", "method": {"name": "HSE06, without phonons or spin–orbit coupling", "program": "our DFT code", "known_error": "We have no test on such magnets, and in our tests on four magnetic dioxides of actinides HSE06 missed the measured gap by 0.3 eV on average."}, "notes": ["The least direct gap is taken within one spin.", "With americium this gap may depend on the code: in our one test, of its diiodide, VASP's was 0.4 eV narrower than our DFT code's.", "Spin–orbit coupling, which is left out, splits the 5f bands of americium, and may change this gap markedly.", "HSE06 with spin–orbit coupling isn't set up here for magnets.", "Coordinates of k are in the reciprocal axes of the conventional cell.", "The remaining notes are on the crystal's structure and ground state.", "Nearly all the compounds of Am from which the hull is built are copies of like elements' compounds, so a missing competing phase is likelier than usual.", "In our tests against measurement, r²SCAN bound trivalent americium too weakly, by about 0.8 eV for each Am atom, and tetravalent by 0.4. So it can make americium divalent where it really isn't.", "r²SCAN puts the filled 5f levels of americium too high and the empty ones too low, so the real gap may be much wider than r²SCAN's, as it was by 1.5 to 2 eV in our tests of three dioxides.", "The ground state's two gaps alone don't show whether spin–orbit coupling has inverted the bands.", "r²SCAN+rVV10 can choose the wrong magnetic order, or give one to a crystal that really has none."], "caution": "The crystal's structure or ground state is in some doubt; see the notes after the results.", "values": {"band_gap_eV": 2.13, "gap_type": "indirect, but nearly direct", "valence_top_at": "Γ", "conduction_bottom_at": "zone-boundary point k = (0, 1, 0)", "least_direct_gap_eV": 2.14, "least_direct_gap_at": "zone-boundary point k = (0, 1, 0)", "band_gap_with_spin_orbit_eV": null}, "structure": {"cell": {"a": 4.336, "b": 14.121, "c": 10.991}, "sites": [["K", "4c", 0, 0.2505, 0.25], ["Am", "4a", 0, 0, 0], ["Br", "4c", 0, 0.9198, 0.25], ["Br", "8f", 0, 0.3595, 0.5624]], "relaxed_in": "r²SCAN+rVV10", "starting_structure": "a guess, made by putting other elements into another crystal's structure, with its cell estimated from like compounds, by learned potentials and a fit to DFT's volumes"}, "ground_state": {"method": "r²SCAN+rVV10", "program": "our DFT code", "energy_above_hull_meV_per_atom": 35, "band_gap_eV": 0.83, "band_gap_with_spin_orbit_eV": 0.18, "magnetic_order": "ferromagnetic", "kind_of_order_is_decided_in_this_method": false}, "notes_on_the_results": {"notes": ["Both edges belong to the majority spin.", "The remaining notes are on the crystal's structure and ground state.", "The magnetic order is undecided, since the lowest states are too close to rank with confidence.", "The gap depends on the order: in r²SCAN+rVV10 and on the same k-points, another state, with opposed spins and no net moment, has a gap that is 0.12 eV wider."]}, "run_times": {"this_property": ["Our DFT code, HSE06 single point with band energies (10 atoms, 24 k-points, bands at 4 k-points, spin-polarised): 3.0 min on 16 vCPUs (Intel Xeon)."]}}